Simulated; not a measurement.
{"formula": "TlYbS2", "space_group": "R-3m", "property": "lattice thermal conductivity", "of": {"temperature_K": 300}, "method": {"name": "the phonons' Boltzmann equation with three-phonon, four-phonon and isotope scattering but none by electrons or spins, and wave-like tunnelling between branches, on forces from r²SCAN", "program": "The DFT code, phono3py 4.13 and FourPhonon 1.3, with our own scripts for the force constants", "known_error": "In our test of r²SCAN near 300 K on 44 crystals that are bonded in three dimensions, it lay typically 13% above single crystals' measured values and 50% above polycrystals', and one in ten was off by a factor of 2. None of those was a metal or a magnet, or held hydrogen."}, "notes": ["The crystal is taken as perfectly ordered, and any mixing of its elements on one kind of site, as in a solid solution, would usually lower the conductivity, and greatly if their masses differ widely.", "The conductivity is a mean over directions, for the perfect lattice as it is at 0 K, whether or not that survives to this temperature.", "The force constants were fitted to the forces in 78 randomly displaced supercells, without the long-range forces of Born charges, which need a gap.", "In r²SCAN the crystal has no gap, or one of under 0.1 eV. Heat that electrons carry, which is most of a good metal's, is left out, and so is their scattering of phonons. In our test, InAs, InSb and black phosphorus, whose calculated gaps are under 0.1 eV, came within 13% of their measured conductivities. Cu, TiC and θ-TaN came within 15% of the lattice's part in published calculations that have that scattering, but W was 4 times as high. Al was about 2 to 3.5 times as high as published even without it. TiN, HfN, TaC and NbC, which were checked for their high values, were 4 to 9 times as high as published lattice parts.", "The strongest bonds set the cubic forces' share, which says little of a loosely held atom.", "The carriers' medians are weighted by the heat that each mode carries, and that of the free path needn't be the product of the other two. These medians follow whichever modes still carry the heat, so more scattering can raise them.", "The carriers' speed along a direction is only its part that way, and the figures that name no direction are of the mean.", "Branches are counted from the lowest at each wavevector.", "The phonons' mesh has 3,969 wavevectors, and a listed mode's share of the heat is that of all its equivalent wavevectors together. The modes nearest Γ also stand for the longer waves that the mesh misses, so their shares, and those of the lowest frequencies, depend on the mesh. The four-phonon rates are sampled at random, so the lifetime and share of a mode that is scattered mostly that way can be far off.", "Tunnelling between branches is in the conductivity, and is left out of the shares of the heat and of the medians.", "The heat capacity and the diffusivity too are the vibrations' alone.", "The supercells' electrons are smeared by 0.2 eV, which weakens any anomaly that comes from the Fermi surface.", "Wavevectors q are in the reciprocal axes of the conventional cell.", "The vibrations are calculated without spin–orbit coupling, which can shift them with such heavy atoms.", "The remaining notes are on the crystal's structure and ground state.", "r²SCAN binds trivalent Yb too weakly, by about 0.6 eV for each Yb atom beyond its usual error, and divalent YbCl₂ by 0.4, in our tests against measurement. It also puts Yb's filled 4f levels too high, which narrows the gap of a compound of divalent Yb or closes it.", "Beside the open 4f shell of trivalent Ce, Eu or Yb, the gap in r²SCAN usually opens at the 4f levels, and was 4 to 8 times too narrow in our tests on five oxides.", "r²SCAN can choose the wrong magnetic order, or give one to a crystal that really has none."], "caution": "Some of these results are doubtful; see the notes after them.", "values": {"conductivity_W_per_m_K": 1.8, "conductivity_by_axis_W_per_m_K": {"a": 2.2, "b": 2.2, "c": 0.97}, "isotopically_pure_conductivity_W_per_m_K": 1.8, "conductivity_in_100_nm_grains_W_per_m_K": 1.5, "conductivity_by_axis_within_one_100_nm_grain_W_per_m_K": {"a": 1.9, "b": 1.9, "c": 0.73}, "frequency_below_which_heat_is_carried_in_100_nm_grains_cm-1": {"50%": 68, "90%": 191}, "percent_of_heat_by_the_lowest_three_branches_in_100_nm_grains": 33, "lattice_thermal_diffusivity_mm2_per_s": 1.1, "isochoric_heat_capacity_MJ_per_m3_K": 1.56, "heat_carriers": {"median_free_path_nm": 11, "median_speed_km_per_s": 1.5, "median_lifetime_ps": 6.8, "percent_of_heat_capacity_that_carries_half_the_heat": 4.4}, "heat_carriers_along_the_best_direction": {"median_speed_km_per_s": 1.3, "median_lifetime_ps": 6.2, "percent_of_heat_capacity_that_carries_half_the_heat": 2.7}, "heat_carriers_along_the_worst_direction": {"median_speed_km_per_s": 0.95, "median_lifetime_ps": 12, "percent_of_heat_capacity_that_carries_half_the_heat": 0.52}, "frequency_below_which_heat_is_carried_cm-1": {"50%": 60, "90%": 120}, "percent_of_heat_by_frequency_cm-1": {"0 to 25": 23, "25 to 50": 15, "50 to 75": 22, "75 to 100": 23, "100 to 125": 7, "125 to 150": 0, "150 to 175": 0, "175 to 200": 3, "200 to 225": 6, "over 225": 1}, "percent_of_heat_by_branch": {"1": 13, "2": 11, "3": 16, "4": 15, "5": 17, "6": 19, "7 to 12": 10}, "modes_that_carry_the_most_heat": [{"branch": 3, "at": "q = (1/21, 0, 0)", "equivalent_wavevectors": 6, "frequency_cm-1": 16, "speed_km_per_s": 3.3, "lifetime_ps": 34, "percent_of_heat": 2.2}, {"branch": 2, "at": "q = (1/21, 0, 0)", "equivalent_wavevectors": 6, "frequency_cm-1": 9, "speed_km_per_s": 2.1, "lifetime_ps": 72, "percent_of_heat": 1.9}, {"branch": 1, "at": "q = (0, 1/21, 1/3)", "equivalent_wavevectors": 6, "frequency_cm-1": 12, "speed_km_per_s": 1.8, "lifetime_ps": 91, "percent_of_heat": 1.8}, {"branch": 3, "at": "q = (0, 0, 1/3)", "equivalent_wavevectors": 2, "frequency_cm-1": 16, "speed_km_per_s": 3.1, "lifetime_ps": 63, "percent_of_heat": 1.5}, {"branch": 2, "at": "q = (1/21, 0, 1/3)", "equivalent_wavevectors": 6, "frequency_cm-1": 12, "speed_km_per_s": 1.8, "lifetime_ps": 70, "percent_of_heat": 1.4}, {"branch": 3, "at": "q = (0, 1/21, 1/3)", "equivalent_wavevectors": 6, "frequency_cm-1": 21, "speed_km_per_s": 2.9, "lifetime_ps": 27, "percent_of_heat": 1.3}, {"branch": 3, "at": "q = (1/21, 0, 1/3)", "equivalent_wavevectors": 6, "frequency_cm-1": 23, "speed_km_per_s": 3.0, "lifetime_ps": 18, "percent_of_heat": 0.9}, {"branch": 1, "at": "q = (1/21, 0, 1/3)", "equivalent_wavevectors": 6, "frequency_cm-1": 11, "speed_km_per_s": 1.5, "lifetime_ps": 57, "percent_of_heat": 0.8}], "heat_capacity_weighted_anharmonic_linewidth_percent_of_frequency": 3.4, "that_linewidth_without_four_phonon_scattering_percent": 2.1, "cubic_forces_at_classical_thermal_displacements_percent_of_harmonic": 22, "four_phonon_percent_of_heat_carrying_phonons_scattering": 25, "tunnelling_percent_of_conductivity": 4}, "structure": {"cell": {"a": 4.004, "c": 21.864}, "sites": [["Tl", "3a", 0, 0, 0], ["Yb", "3b", 0, 0, 0.5], ["S", "6c", 0, 0, 0.2325]], "relaxed_in": "r²SCAN", "starting_structure": "a calculated one from the Materials Project"}, "ground_state": {"method": "r²SCAN", "program": "dft", "energy_above_hull_meV_per_atom": 8, "magnetic_order": "antiferromagnetic"}, "notes_on_the_results": {"notes": ["The forces are those of the antiferromagnetic state that was calculated, at 0 K. Its spins then have less symmetry than the crystal, so the fit averages the force constants over their domains, and misses the harmonic forces by 1.9%. Heat that the spins carry is left out, and so is their scattering of phonons. That scattering would lower the lattice's part, above all where the spins are disordered.", "The conductivity would be 41% higher without four-phonon scattering, and 1% lower in the relaxation-time approximation.", "Our own correction for the longest sound waves, which phono3py's mesh samples poorly, gives 5% of the conductivity.", "The grains' walls are taken to scatter every phonon. The conductivity in grains includes 0.06 W/(m K) of tunnelling, which was calculated again with the walls' scattering added to the modes' widths. The values by axis within one grain include tunnelling.", "Tunnelling isn't calculated again for the mean values without four-phonon scattering and with one isotope of each element, but is held at 0.06 W/(m K).", "By the fitted force constants, the lowest optical mode at Γ is 43 cm⁻¹, moving the atoms mostly perpendicular to c, with 54% of its kinetic energy on Tl and 37% on Yb; and the lowest mode of the waves that double the cell, at q = (0, 0, 3/2), is 31 cm⁻¹, moving the atoms mostly perpendicular to c, with 100% of its kinetic energy on Tl. Under 40 cm⁻¹ the fit can be off by tens of cm⁻¹, and can hide a weak instability. A mode can be low because its atoms are heavy, so these shares needn't show which atom is held most loosely.", "A separate calculation of its harmonic spectrum, by frozen waves, found no imaginary mode at its own wavevectors."]}, "run_times": {"this_property": ["Drawing of randomly displaced supercells: 1 s on 4 vCPUs (AMD EPYC).", "r²SCAN single point, 82 runs (spin-polarised): from 24 s (32 atoms, 18 k-points) to 6.2 min (40 atoms, 4×4×4 k-mesh) on 16 vCPUs, summing to 87 min.", "phono3py and FourPhonon, phonon Boltzmann transport with three-phonon scattering and randomly sampled four-phonon processes, after a fit of force constants to given forces (4 atoms, 3,969 three-phonon q-points): 4.7 min on 16 vCPUs (Intel Xeon).", "Together these used 24 vCPU-hours."]}}